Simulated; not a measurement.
{"formula": "IrGa3", "space_group": "P4_2/mnm", "property": "spin–orbit splittings at the band edges", "method": {"name": "r²SCAN with spin–orbit coupling", "program": "dft", "known_error": "In our tests on 11 semiconductors with no atom heavier than tellurium, r²SCAN's split-off energies were typically 5% under the measured ones (in Carrier and Wei, arXiv:cond-mat/0403409), while its gaps are usually too narrow, and its spin splittings have had only one test against measurement (Sakano et al., arXiv:1205.3005)."}, "notes": ["The bands, and so the gap, were made self-consistent with spin–orbit coupling, with no atom moved.", "The remaining notes are on the crystal's structure and ground state.", "In an intermetallic compound, boride, carbide or silicide of a transition metal, the gap in r²SCAN can be too wide as well as too narrow.", "With spin–orbit coupling a gap in r²SCAN is usually too narrow, so it needn't be nearer the real one than the gap without."], "caution": "The crystal's structure or ground state is in some doubt; see the notes after the results.", "structure": {"cell": {"a": 6.519, "c": 6.61}, "sites": [["Ir", "4f", 0.1603, 0.1603, 0], ["Ga", "4c", 0, 0.5, 0], ["Ga", "8j", 0.3623, 0.3623, 0.2414]], "relaxed_in": "r²SCAN", "starting_structure": "a calculated one from the Materials Project"}, "values": {"r²SCAN_gap_without_the_coupling_eV": 0.19, "r²SCAN_gap_with_the_coupling_eV": 0.0}, "ground_state": {"method": "r²SCAN", "program": "dft", "energy_above_hull_meV_per_atom": 31, "magnetic_order": "none"}, "notes_on_the_results": {"notes": ["With the coupling any gap is under 0.05 eV in this functional, so there are no band edges to tell of.", "The remaining notes are on the crystal's structure and ground state.", "Another structure of this formula, one built by analogy with a form of IrIn₃, in space group Pnma, lies 23 meV per atom below the crystal."]}, "run_times": {"this_property": ["r²SCAN+SOC single point with band energies (16 atoms, 48 k-points, with a search for the band edges over many further k-points): 40 s on 16 vCPUs (AMD EPYC)."]}}